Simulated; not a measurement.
{"formula": "CsPbI3", "space_group": "Pnma", "property": "an insulator's quasiparticle gap, as photoemission measures it", "method": {"name": "G₀W₀, starting from the crystal as relaxed in r²SCAN+rVV10", "program": "dft", "settings": {"start": "PBE"}, "as_run": ["G₀W₀ from PBE, by the DFT code, on the structure that r²SCAN+rVV10 relaxed in the DFT code, with the screening's full dependence on frequency and without spin–orbit coupling or phonons."], "by_quantity": ["band gap, least direct gap: G₀W₀ from PBE"], "in_general": "One step of many-body perturbation theory corrects a starting functional's band edges for screened exchange and correlation. Excitons, phonons and spin–orbit coupling, which usually lower absorption edges, are left out. Started from r²SCAN it averaged 0.1 eV above 24 simple solids' measured gaps, and started from HSE06 0.3, scattering by 0.2. From r²SCAN, shallow filled d levels left gaps too narrow, by 1.4 eV in CuCl and 0.5 in ZnO, probably partly because our basis is incomplete. The DFT code calculates the quasiparticle levels. Our own scripts extrapolate them in plane waves and k-points, interpolate the corrections onto the crystal's denser bands, and for heavy atoms may estimate spin–orbit coupling from its effect in r²SCAN.", "caveats": ["One step of GW depends on its start. From PBE it usually leaves gaps too narrow, most with shallow filled d levels, or where it more than doubles PBE's gap.", "Two forms have this group. This is the black perovskite, and the yellow form is calculated apart."]}, "notes": ["G₀W₀ from PBE, by the DFT code, on the structure that r²SCAN+rVV10 relaxed in the DFT code, with the screening's full dependence on frequency and without spin–orbit coupling or phonons."], "values": {"band_gap_by_G₀W₀_from_PBE_in_eV": 2.83, "least_direct_gap_by_G₀W₀_from_PBE_in_eV": 2.83, "excess_of_the_least_direct_gap_over_the_band_gap_by_G₀W₀_from_PBE_in_eV": 0}, "structure": {"cell": {"a": 9.057, "b": 12.462, "c": 8.275}, "sites": [["Cs", "4c", 0.09, 0.25, 0.4608], ["Pb", "4a", 0, 0, 0], ["I", "4c", 0.4975, 0.25, 0.5826], ["I", "8d", 0.1898, 0.5392, 0.6788]], "relaxed_in": "r²SCAN+rVV10", "starting_structure": "a measured one from the Crystallography Open Database"}, "notes_on_the_results": {"notes": ["Band gap by G₀W₀: 2.83 eV, direct, at Γ.", "In PBE, G₀W₀'s two edge states lie 1.77 eV apart. With bare exact exchange in place of PBE's exchange and correlation they would lie 6.6 eV apart, so screening takes back 3.8 eV. The quasiparticles' weights Z are 0.77 at the top and 0.78 at the bottom.", "Convergence: 8 k-points, with the screening and the empty bands cut off at 100 eV, give an unconverged 2.63 eV. Extrapolating the mesh, from 4 and 8 points, changes that by +0.03 eV. Extrapolating the basis, by runs with harder PAW files and cutoffs of up to 260 eV on a coarser mesh, and by a remainder that is fitted to higher cutoffs in small cells, changes it by +0.18 eV. The numerical error is about ±0.06 eV, mostly from the basis.", "Spin–orbit coupling narrows r²SCAN's gap by 1.08 eV."], "on_the_method": {"caveats": ["The numerical error is about ±0.06 eV, mostly from the basis."], "uncertainty_of_the_calculation": {"band gap": "0.06 eV"}}}, "run_times": {"this_calculation": ["G₀W₀@PBE quasiparticle energies with their ground state, 3 runs (20 atoms): from 69 s (1 k-point, 2,269 bands, 100 eV screening cutoff) to 20 min (4 k-points, 2,269 bands, 100 eV screening cutoff) on 16 vCPUs, summing to 26 min.", "G₀W₀@PBE quasiparticle energies with their ground state, 3 runs (20 atoms): from 6.8 min (1 k-point, 4,659 bands, 165 eV screening cutoff) to 48 min (1 k-point, 9,055 bands, 260 eV screening cutoff) on 60 vCPUs (AMD EPYC), summing to 70 min.", "r²SCAN+rVV10 single point with band energies (20 atoms, 18 k-points, bands at 1 k-point): 32 s on 4 vCPUs (Intel Xeon).", "r²SCAN single point (20 atoms, 18 k-points): 33 s on 4 vCPUs (Intel Xeon).", "r²SCAN single point (20 atoms, 54 k-points): 19 s on 16 vCPUs (AMD EPYC).", "r²SCAN single point with band energies (20 atoms, 18 k-points, bands at 47 k-points): 37 s on 16 vCPUs (AMD EPYC).", "r²SCAN single point with band energies (20 atoms, 18 k-points, bands at 4 k-points): 46 s on 4 vCPUs (Intel Xeon).", "r²SCAN+SOC single point with band energies (20 atoms, 18 k-points, with a search for the band edges over many further k-points): 52 s on 16 vCPUs (AMD EPYC).", "Together these used 78 vCPU-hours."]}}